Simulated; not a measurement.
{"material": "an amorphous solid of 71.0% In₂O₃, 29.0% ZnO by moles", "nominal_atomic_percent": {"In": 34.38, "O": 58.59, "Zn": 7.03}, "how_its_cells_were_made": "The learned potential PET-MAD-S 1.6 cooled 6 melts of about 99 atoms (starting temperature 3000 to 3600 K) at 65 to 240 K/ps, with its pressure corrected to DFT's, to 45% of their starting temperature, and then to 300 K in a few ps. VASP, in r²SCAN+rVV10 without spin, then relaxed each glass's atoms and volume at 0 K. Springs kept the hot anions from pairing. So fast a quench leaves more disorder than a real glass has, and the composition may really crystallise or unmix.", "remarks": ["Some of these results are doubtful; see the notes after them."], "cell": "Number 5 of 5. One cell's values scatter about the glass's.", "atoms_in_the_cell": {"In": 34, "O": 58, "Zn": 7}, "structure": {"method": "A learned potential's quench, last relaxed in r²SCAN+rVV10 by our DFT code.", "cubic_cell_side_angstrom": 10.966, "positions_angstrom": {"In": [[9.64, 3.11, 3.79], [7.54, 8.58, 9.85], [0.43, 10.41, 3.68], [3.16, 9.73, 2.53], [8.58, 2.92, 7.4], [10.19, 5.52, 10.81], [10.74, 6.9, 3.48], [3.42, 10.31, 7.62], [3.16, 4.2, 0.61], [6.56, 0.16, 7.8], [5.62, 8.89, 4.98], [7.74, 3.04, 10.58], [5.45, 5.18, 5.89], [6.8, 0.76, 4.7], [2.62, 5.54, 8.63], [1.68, 10.42, 10.62], [0.11, 5.29, 6.67], [2.44, 7.45, 5.39], [5.44, 3.71, 8.44], [8.02, 5.76, 8.57], [8.15, 0.38, 1.81], [8.47, 8.1, 6.36], [9.84, 0.28, 9.45], [1.83, 6.91, 0.63], [2.18, 1.74, 2.86], [0.69, 2.18, 6.26], [10.76, 2.61, 0.61], [0.24, 8.16, 8.43], [2.19, 2.23, 8.98], [5.89, 3.05, 2.54], [4.71, 6.13, 2.9], [3.79, 1.82, 5.56], [6.22, 8.85, 1.79], [7.74, 6.15, 3.8]], "O": [[1.58, 10.95, 1.75], [3.42, 0.63, 9.86], [6.59, 6.89, 2.26], [7.15, 4.49, 7.07], [0.23, 2.44, 2.61], [4.56, 3.4, 6.61], [3.62, 2.39, 1.56], [3.95, 8.62, 6.29], [10.68, 9.48, 10.24], [2.35, 1.19, 7.12], [5.76, 7.9, 10.81], [7.12, 7.6, 8.02], [10.61, 0.86, 4.96], [1.94, 9.43, 8.72], [2.63, 0.13, 4.17], [6.19, 4.64, 3.93], [7.15, 9.77, 6.06], [9.48, 5.13, 3.47], [10.11, 9.3, 7.01], [9.67, 6.59, 7.39], [9.08, 1.35, 0.13], [7.93, 9.5, 0.74], [1.08, 4.18, 0.11], [4.57, 5.91, 7.8], [4.76, 10.29, 1.17], [6.53, 7.01, 5.37], [10.18, 1.44, 7.75], [9.83, 10.19, 2.41], [4.96, 0.32, 6.45], [3.74, 5.88, 4.77], [8.08, 10.33, 8.9], [6.76, 10.18, 3.34], [0.71, 1.33, 10.14], [2.14, 2.92, 4.67], [3.6, 3.62, 9.51], [6.84, 2.11, 8.79], [2.7, 8.76, 0.6], [6.44, 1.86, 0.89], [2.61, 5.64, 2.25], [4.47, 8.31, 3.29], [9.16, 4.01, 0.88], [8.79, 6.93, 10.19], [1.6, 6.85, 7.23], [10.06, 3.56, 5.86], [0.96, 5.87, 4.83], [7.96, 1.98, 3.27], [5.11, 9.55, 8.7], [5.11, 4.68, 1.38], [9.08, 7.72, 4.38], [10.81, 7.13, 1.41], [3.47, 6.1, 10.53], [5.14, 1.77, 3.97], [7.9, 1.26, 6.33], [1.36, 8.49, 3.83], [6.56, 4.75, 9.9], [0.79, 6.55, 9.74], [1.38, 3.9, 7.68], [9.22, 4.04, 9.1]], "Zn": [[2.28, 4.72, 4.01], [4.33, 9.19, 10.47], [5.16, 7.74, 7.85], [4.66, 1.11, 0.36], [5.54, 6.01, 10.93], [9.53, 0.05, 6.41], [9.85, 8.85, 0.99]]}}, "density": {"method": "The volume that VASP's r²SCAN+rVV10 gave after the learned potential's quench.", "known_error": "It was 4% from the measured density (root mean square) in 45 oxide glasses and dense films.", "g_per_cm3": 6.66}, "thermal_conductivity": {"method": "Calculated by the harmonic theory of Allen and Feldman, in r²SCAN+rVV10 without spin, by our plane-wave PAW DFT code. That relaxed the cell's atoms again at its volume, to 0.003 eV/Å, and found its force constants by perturbation theory, at 500 eV and Γ. They were interpolated to 4×4×4 wavevectors, with the long-ranged forces of the Born charges. A mode's diffusivity sums its couplings to the others by the heat flux, and we gave that sum's delta function a Gaussian's standard deviation of 0.97 meV, which is four spacings of the lower half of the modes. The modes have Bose–Einstein statistics, and the structure is frozen at every temperature. Anharmonicity, the long free paths of sound waves, any electrons' heat and a film's interfaces are left out.", "known_error": "It usually reads low, and it failed its check on films. For about 55 bulk oxide glasses at room temperature, it gave a median 0.8 of the measured value, and 0.65 to 1.1 for eight in ten. About a quarter of those were measured as diffusivities, which we multiplied by our own heat capacities. For 19 oxide and nitride films the median was 0.8 too, but that range was 0.5 to 1.6, and it predicted the changes between one laboratory's films no better than assuming none. In–Zn and In–Ga–Zn oxides read 0.45 to 0.75, and no oxide of Hf or Zr could be checked. Other temperatures are nearly unchecked, and the cold values can be much lower still, as Si₃N₄'s was at 100 K.", "at_300_k_w_per_m_k": 0.778, "along_x_y_and_z_at_300_k_w_per_m_k": [0.769, 0.813, 0.754], "by_temperature_w_per_m_k": {"100 K": 0.456, "150 K": 0.589, "200 K": 0.678, "250 K": 0.738, "300 K": 0.778, "400 K": 0.826, "500 K": 0.852, "600 K": 0.866}}, "dielectric_response": {"method": "Perturbation theory in r²SCAN+rVV10 by our DFT code, on a shifted 2×2×2 mesh, with the ions' part from the harmonic modes at Γ. One soft mode can dominate that part in a cell.", "known_error": "These weren't themselves checked against measurements. In 356 oxide cells both constants were a median 2% above those of a method in VASP, whose static constant erred by about 25% against measured oxides. That one was 1.6 to 1.8 times too high for five of nine films with much La or Zr, and only 0.4 to 0.6 of the four highest measured constants, those of Nb₂O₅, SrTa₂O₆, LaLuO₃ and a bismuth borate.", "electronic_dielectric_constant": 4.48, "static_dielectric_constant": 16.0, "mean_born_charges_e": {"In": 3.23, "O": -2.15, "Zn": 2.16}}, "notes_on_the_results": {"remarks": ["2 of the 6 melts showed Bragg peaks at first, and ended amorphous only when cooled again, faster.", "1 of the 6 melts ended with crystallites or stacked layers, and is left out."]}, "run_times": ["r²SCAN+rVV10 relaxation, perturbation theory with a field and Allen–Feldman sums in our DFT code (99 atoms): 611 s on 16 vCPUs (AMD EPYC)."]}